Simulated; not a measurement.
{"formula": "BaSnVF6", "space_group": "P1", "property": "magnetic ordering temperature, exchange couplings and magnons", "method": {"name": "r²SCAN+U (U = 1 eV on V) fit to collinear orders' energies, with a classical Monte Carlo", "program": "The DFT code and UppASD 6.0.2", "known_error": "On oxides and fluorides with a U it was mostly too low, and came within a quarter of the measured ordering temperature for 7 of 9 in our first test but only 1 of 11 in a second, where it gave 0.1 to 2 times the measured one, and it was far too high for a ferromagnetic iodide."}, "notes": ["These values belong to the calculated collinear order, which may well not be the real one, and another order would have others.", "The couplings are from the energies of collinear orders, with the relaxed crystal held. 20 runs were made, in cells of up to 36 atoms. The k-meshes have 16 to 36 points.", "The Curie–Weiss temperature is much rougher than an ordering temperature, and can have the wrong sign where couplings compete.", "A coupling's neighbours are the number of such pairs that an atom of its first site has, on average.", "With the same couplings, quantum spins S would have mean-field and Curie–Weiss temperatures (S + 1)/S times as large as these classical ones.", "With a U the couplings and magnons may still be too strong. Classical spins order too low, which can hide that in the temperature.", "The values leave out spin–orbit coupling.", "The remaining notes are on the crystal's structure and ground state.", "In our tests on five chlorides and bromides, the gap in r²SCAN with a U was up to 1.5 eV too narrow. We have tested no fluoride, whose gap may be several eV too narrow.", "r²SCAN+U can choose the wrong magnetic order, or give one to a crystal that really has none."], "caution": "The crystal's structure or ground state is in some doubt; see the notes after the results.", "structure": {"cell": {"a": 4.903, "b": 5.563, "c": 5.716, "alpha": 62.81, "beta": 86.71, "gamma": 82.53}, "sites": [["Ba", "1a", 0, 0, 0], ["Sn", "1a", 0.435, 0.3282, 0.3649], ["V", "1a", 0.7036, 0.6848, 0.6215], ["F", "1a", 0.0441, 0.4968, 0.5061], ["F", "1a", 0.3715, 0.9191, 0.689], ["F", "1a", 0.5175, 0.803, 0.2584], ["F", "1a", 0.5447, 0.3201, 0.7278], ["F", "1a", 0.8524, 0.0563, 0.4639], ["F", "1a", 0.892, 0.5441, 0.9751]], "relaxed_in": "r²SCAN+U (U = 1 eV on V)", "starting_structure": "a calculated one from the Alexandria database"}, "values": {"curie_temperature_K": 0.95, "mean_field_temperature_K": 1.2, "curie_weiss_temperature_K": 1.2, "model_keeps_the_order": true, "magnon_bandwidth_meV": 0.36, "spin_wave_stiffness_meV_Å2": 1.1, "exchange_stiffness_pJ_per_m": 0.01, "mean_spins_with_what_they_induce_μB": {"V": 3.0}, "chief_couplings": [{"pair": "V–V", "distance_Å": 4.9, "neighbours": 2, "J_meV": 0.05}, {"pair": "V–V", "distance_Å": 5.56, "neighbours": 2, "J_meV": 0.05}, {"pair": "V–V", "distance_Å": 5.72, "neighbours": 2, "J_meV": 0.03}, {"pair": "V–V", "distance_Å": 5.88, "neighbours": 2, "J_meV": 0.02}, {"pair": "V–V", "distance_Å": 6.92, "neighbours": 2, "J_meV": 0.0}, {"pair": "V–V", "distance_Å": 7.31, "neighbours": 2, "J_meV": 0.01}, {"pair": "V–V", "distance_Å": 7.4, "neighbours": 2, "J_meV": 0.0}]}, "ground_state": {"method": "r²SCAN+U", "program": "dft", "energy_above_hull_meV_per_atom": 107, "magnetic_order": "ferromagnetic", "kind_of_order_is_decided_in_this_method": false}, "notes_on_the_results": {"notes": ["They are fitted to E = −Σ J e·e over pairs of unit vectors, so a positive J favours parallel spins. There are 7 couplings, out to 7.4 Å, which take in those of longer bonds. The fit misses the energies by 0.00 meV per spin, where those energies span 0.27 meV per spin.", "All of one atom's couplings add up to: V +0.32 meV.", "In the model this order is stable against every small turn, so no spiral, canting or other order lies lower.", "The magnons are from linear spin-wave theory without anisotropy. Their stiffness is the geometric mean of three principal values that run from 0.84 to 1.4 meV Å².", "The remaining notes are on the crystal's structure and ground state.", "The magnetic order is undecided, since the lowest states are too close to rank with confidence."]}, "run_times": {"this_property": ["r²SCAN+U single point, 20 runs (spin-polarised): from 9 s (18 atoms, 32 k-points) to 19 s (36 atoms, 20 k-points) on 16 vCPUs (AMD EPYC), summing to 4.2 min.", "UppASD, classical Heisenberg Monte Carlo temperature scan with the model's ground state and spin waves (1 spin and 7 couplings per cell, supercells of some thousands of spins): 21 s on 16 vCPUs (AMD EPYC).", "Together these used 72 vCPU-minutes."]}}